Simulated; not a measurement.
{"formula": "MoRu7", "space_group": "P-6m2", "property": "electron–phonon coupling and superconductivity", "method": {"name": "Harmonic phonons and their coupling to the electrons by linear response in r²SCAN, without spin–orbit coupling, and then the isotropic Eliashberg equations, with an assumed μ* of 0.13, the conventional value (arXiv:cond-mat/9604124), which we take at the phonons' root mean square energy", "program": "dft", "known_error": "In our tests on 39 superconductors it gave 0.3 to 5.5 times the measured transition temperature, and typically 1.3 times, on 20 its λ was typically 1.5 times the value inferred from experiment, and a few metals that hardly superconduct, or don't, got transitions of up to 12 K."}, "notes": ["The mesh of phonons stands for a supercell 13 Å wide. The electrons' smearing of 0.4 eV, with which the phonons were calculated, can hide a weak charge-density wave.", "Our own script gets the gap at 0 K, which is Δ and not 2Δ, from the isotropic transition by Mitrović's fit, the coherence length from that gap, and the penetration depth from λ and the plasma energy, as means over directions for a crystal without defects."], "caution": "Some of these results are doubtful; see the notes after them.", "structure": {"cell": {"a": 5.436, "c": 4.293}, "sites": [["Mo", "1a", 0, 0, 0], ["Ru", "1d", "1/3", "2/3", 0.5], ["Ru", "3j", 0.497, 0.503, 0], ["Ru", "3k", 0.8311, 0.1689, 0.5]], "relaxed_in": "r²SCAN", "starting_structure": "an ordered model of a disordered alloy, made by putting other elements into a structure from the Materials Project or the Crystallography Open Database and relaxing it with the learned potential PET-OMat"}, "values": {"electron_phonon_coupling_lambda": 0.54, "lambda_by_the_element_that_moves": {"Mo": 0.06, "Ru": 0.48}, "three_lowest_branches_share_of_lambda_percent": 11, "most_strongly_coupled_share_of_the_zone_that_gives_half_of_lambda_percent": 40, "superconducting_temperature_K": 2.6, "superconducting_temperature_at_other_mu_star_K": {"0.10": 4.1, "0.16": 1.4}, "superconducting_temperature_anisotropic_K": 2.7, "superconducting_temperature_by_mcmillans_formula_K": 2.8, "superconducting_temperature_by_allen_and_dynes_formula_K": 2.8, "superconducting_gap_meV": 0.39, "gap_spread_percent": 45, "london_penetration_depth_nm": 40, "coherence_length_nm": 170, "sommerfeld_coefficient_with_phonon_enhancement_mJ_per_K2_per_mol_of_formula_units": 24, "states_of_both_spins_at_fermi_level_per_eV_per_atom": 0.84, "plasma_energy_eV": 6.2, "root_mean_square_fermi_speed_1e6_m_per_s": 0.49, "coupling_weighted_logarithmic_mean_phonon_energy_meV": 23, "coupling_weighted_root_mean_square_phonon_energy_meV": 24, "lambda_times_mean_square_phonon_energy_meV2": 310, "phonon_energy_below_which_half_of_lambda_lies_meV": 23, "highest_phonon_energy_meV": 33}, "ground_state": {"method": "r²SCAN", "program": "dft", "energy_above_hull_meV_per_atom": 0, "magnetic_order": "none"}, "notes_on_the_results": {"notes": ["The density of states is averaged over much less than 0.1 eV, and a mean over that range differs from it.", "The anisotropic transition temperature is from equations that let the gap vary over the Fermi surface, and follow the density of states away from the Fermi level. At a quarter of that temperature, the middle 90% of the states at the Fermi level have gaps of 0.29 to 0.47 meV, a spread of 45% of their mean.", "With an eighth of the points on the mesh for the Fermi surface, λ comes out 13% lower, and the transition 1.3 K lower. That is usually mostly the coarser mesh's own error, and no error bar. The full mesh's density of states is within 3% of the converged one. The phonons' own mesh wasn't refined. The phonons were calculated directly at none of the wavevectors that would double the primitive cell, so an instability there could be missed."]}, "run_times": {"this_property": ["r²SCAN single point, 2 runs (8 atoms): 8 s (150 k-points) and 17 s (972 k-points) on 4 vCPUs (AMD EPYC).", "r²SCAN relaxation (8 atoms, 441 k-points, 5 steps): 19 s on 4 vCPUs (AMD EPYC).", "r²SCAN relaxation (8 atoms, 972 k-points, 5 steps): 10 s on 16 vCPUs (AMD EPYC).", "r²SCAN DFPT electron–phonon coupling with its ground state, Boltzmann resistivity and Eliashberg equations (8 atoms, 9×9×9 k-mesh, 3×3×3 q-mesh, 20×20×20 fine k- and q-mesh): 3.2 h on 60 vCPUs (Intel Xeon).", "Together these used 192 vCPU-hours."]}}